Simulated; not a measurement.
{"material": "amorphous BeGeO₃ on GaN", "family": "amorphous insulators on GaN and silicon carbide", "design": {"channel": "GaN", "host": "Be", "guest": "Ge", "share": 0.5, "nitrogen": 0}, "what": "one cell of amorphous BeGeO₃", "formula": "Be25Ge25O75", "method": "Quenched from the melt with the learned potential PET-MAD, which also gave the vibrations, and relaxed with its cell in r²SCAN (our DFT code). The gap with vibrations is from one snapshot, so its difference from the gap at rest is noisy. A gap is at Γ. It passes over one filled level for every 20 anions, and up to as many empty ones that are spread over fewer than ten atoms. The optical permittivity is from r²SCAN in VASP.", "check_against_measurements": {"summary": "Barriers for holes were compared with 18 photoemission values from three groups, mostly of simple oxides on GaN. A change of insulator within one group's values was 0.63 eV off, against 1.03 eV for predicting no change, but among the metal oxides alone it was hardly better than predicting no change. Barriers for electrons failed the same check (1.6 eV off, no better than no change), and oxynitrides, the interface's own dipole and the other properties are unchecked.", "properties": {"barrier for holes": {"bar": "missed, with an error in a change of 0.63 eV, where 0.5 was allowed and predicting no change gives 1.03", "least_change_taken_as_resolved": "0.65 eV"}}, "failed": {"barrier for electrons": "an error in a change of 1.63 eV, against a bar of 0.50 and 1.60 for predicting no change"}}, "known_limit": "Against 12 measured cases on GaN and SiC, ten of this method's conduction edges were within about 0.8 eV, as often high as low. MgO's was about 3 eV too low, and that of an oxide of Al and Ti 1.5 eV too high. So a change in the barrier for electrons between insulators was no better than predicting none.", "caveats": ["By our own rule, a cell is partly crystallised if its cations' strongest Bragg peak is over half a perfect crystal's. Glassy ones have 0.15 to 0.4 of it, and some lie between.", "The hybrid's gaps of these glasses can miss those of real films by about 2 eV either way. Silica's is 9.9 eV against a measured 8.9 (Afanas'ev and Stesmans, 2000), and MgO's barriers on GaN are 2.3 eV for holes and 0.1 for electrons, against a measured 1.2 and 2.8 (Supardan and colleagues, 2019)."], "quench_ps": 15.0, "partly_crystallised": false, "density_g_cm3": 3.389, "optical_permittivity_zz": 2.664, "gap_ev": {"r2scan": 3.638, "hse06": 4.837, "dielectric_dependent_pbe0": 6.927, "dielectric_dependent_pbe0_with_vibrations": 6.345}, "cations": {"Be": {"anions_around": 3.52, "median_bond_angstrom": 1.61}, "Ge": {"anions_around": 4.08, "median_bond_angstrom": 1.754}}, "largest_force_left_ev_angstrom": 0.038, "structure_from_learned_potential": {"lattice_angstrom": [[11.697, 0.0, 0.0], [0.0, 11.697, 0.0], [0.0, 0.0, 11.697]], "sites_fractional": [["O", 0.4692, 0.1816, 0.5154], ["O", 0.0379, 0.2306, 0.0814], ["O", 0.1221, 0.4266, 0.468], ["O", 0.7091, 0.8955, 0.4339], ["Be", 0.4433, 0.0806, 0.592], ["Ge", 0.5407, 0.2967, 0.1578], ["Be", 0.9739, 0.7121, 0.5469], ["Be", 0.8449, 0.9272, 0.4687], ["O", 0.3101, 0.1401, 0.8964], ["O", 0.7063, 0.1706, 0.6781], ["Ge", 0.8095, 0.1233, 0.352], ["Ge", 0.6141, 0.5037, 0.6248], ["Ge", 0.181, 0.0656, 0.3971], ["O", 0.8903, 0.5009, 0.852], ["O", 0.9693, 0.3079, 0.881], ["O", 0.6935, 0.8418, 0.6771], ["O", 0.3159, 0.0737, 0.3434], ["Be", 0.7736, 0.3934, 0.1558], ["Be", 0.9046, 0.3527, 0.5487], ["Be", 0.7727, 0.2854, 0.0004], ["O", 0.537, 0.1953, 0.8415], ["Ge", 0.8506, 0.6053, 0.7548], ["Be", 0.998, 0.3583, 0.1226], ["Be", 0.9544, 0.4281, 0.955], ["O", 0.189, 0.0451, 0.0865], ["Be", 0.4003, 0.9809, 0.3098], ["Ge", 0.7713, 0.5101, 0.3943], ["Be", 0.0786, 0.6558, 0.2436], ["O", 0.6245, 0.8184, 0.2622], ["O", 0.9116, 0.3528, 0.6789], ["O", 0.678, 0.3158, 0.0983], ["O", 0.9346, 0.6362, 0.6408], ["O", 0.8304, 0.1573, 0.0075], ["Be", 0.9685, 0.2011, 0.9653], ["O", 0.4886, 0.5703, 0.5912], ["Ge", 0.4829, 0.7673, 0.2334], ["O", 0.3776, 0.8623, 0.265], ["O", 0.9421, 0.1399, 0.7268], ["Be", 0.3496, 0.0287, 0.7891], ["Ge", 0.8062, 0.7885, 0.1017], ["O", 0.4801, 0.6404, 0.3136], ["O", 0.9836, 0.625, 0.3277], ["O", 0.5322, 0.5488, 0.9539], ["Be", 0.0565, 0.8404, 0.4453], ["Be", 0.8009, 0.9208, 0.7016], ["Ge", 0.417, 0.4782, 0.016], ["Ge", 0.5477, 0.1537, 0.3977], ["O", 0.7505, 0.3198, 0.8662], ["Ge", 0.4396, 0.638, 0.4611], ["O", 0.3355, 0.1006, 0.672], ["O", 0.7129, 0.679, 0.0587], ["O", 0.3447, 0.7455, 0.5098], ["O", 0.7507, 0.9201, 0.0466], ["O", 0.1393, 0.2428, 0.7378], ["O", 0.9005, 0.0177, 0.3924], ["O", 0.1122, 0.7571, 0.9038], ["O", 0.5831, 0.7648, 0.8634], ["O", 0.3617, 0.7524, 0.8602], ["Ge", 0.6086, 0.8732, 0.5531], ["O", 0.1591, 0.5465, 0.2535], ["Ge", 0.2559, 0.459, 0.5335], ["Be", 0.6799, 0.7421, 0.7715], ["Ge", 0.6456, 0.2691, 0.7715], ["O", 0.0934, 0.6856, 0.1165], ["O", 0.036, 0.0871, 0.913], ["O", 0.7002, 0.5993, 0.71], ["O", 0.1001, 0.7239, 0.5004], ["Be", 0.6441, 0.9483, 0.3027], ["O", 0.2246, 0.565, 0.6373], ["O", 0.5722, 0.7442, 0.4813], ["O", 0.8877, 0.2277, 0.5017], ["O", 0.0213, 0.3715, 0.2583], ["O", 0.4595, 0.4222, 0.1474], ["O", 0.7519, 0.4628, 0.2594], ["Ge", 0.1836, 0.0665, 0.938], ["O", 0.2941, 0.5618, 0.0362], ["O", 0.1291, 0.9293, 0.3965], ["O", 0.4501, 0.9576, 0.8137], ["Ge", 0.2328, 0.2068, 0.6317], ["Be", 0.9564, 0.0424, 0.8117], ["O", 0.1909, 0.8055, 0.6883], ["O", 0.8299, 0.9916, 0.595], ["Be", 0.9923, 0.2499, 0.302], ["O", 0.766, 0.661, 0.392], ["O", 0.2237, 0.9613, 0.8405], ["O", 0.3048, 0.3326, 0.5912], ["O", 0.4714, 0.1912, 0.0751], ["Ge", 0.4275, 0.2259, 0.9364], ["Be", 0.6687, 0.7597, 0.3827], ["Be", 0.4627, 0.8367, 0.8421], ["O", 0.0908, 0.151, 0.2946], ["Ge", 0.2297, 0.8054, 0.8323], ["Be", 0.0473, 0.7509, 0.0115], ["Be", 0.8681, 0.3684, 0.8052], ["Be", 0.0095, 0.2634, 0.7483], ["O", 0.9231, 0.7895, 0.0017], ["O", 0.1529, 0.1465, 0.5182], ["O", 0.6925, 0.1471, 0.4405], ["Ge", 0.2237, 0.7056, 0.5855], ["Be", 0.8812, 0.825, 0.8805], ["O", 0.9057, 0.4528, 0.4484], ["O", 0.872, 0.2218, 0.2626], ["Ge", 0.1633, 0.5475, 0.1], ["O", 0.6857, 0.4543, 0.5029], ["O", 0.3405, 0.5219, 0.4306], ["O", 0.5446, 0.2672, 0.3005], ["O", 0.8837, 0.933, 0.8063], ["O", 0.7295, 0.0463, 0.2339], ["Be", 0.8803, 0.7228, 0.347], ["Ge", 0.578, 0.6865, 0.992], ["O", 0.9236, 0.8078, 0.462], ["O", 0.0646, 0.4541, 0.0407], ["O", 0.5811, 0.3859, 0.7069], ["Ge", 0.8133, 0.0434, 0.1056], ["O", 0.5297, 0.02, 0.3256], ["O", 0.3784, 0.3663, 0.9248], ["Ge", 0.8404, 0.1418, 0.6156], ["Ge", 0.0667, 0.1019, 0.1534], ["Ge", 0.0393, 0.4828, 0.3588], ["O", 0.8678, 0.7876, 0.2328], ["O", 0.9556, 0.0049, 0.1408], ["O", 0.8071, 0.7302, 0.8267], ["O", 0.8709, 0.3813, 0.0625], ["O", 0.503, 0.9671, 0.5716], ["O", 0.4764, 0.7385, 0.0866]]}, "structure_after_r2scan": {"lattice_angstrom": [[11.609, 0.132, 0.007], [0.132, 11.689, 0.174], [0.007, 0.174, 11.707]], "sites_fractional": [["O", 0.4594, 0.1747, 0.5181], ["O", 0.0398, 0.2268, 0.0833], ["O", 0.1298, 0.4302, 0.4708], ["O", 0.7077, 0.8993, 0.4301], ["Be", 0.438, 0.0732, 0.5972], ["Ge", 0.5376, 0.2949, 0.1585], ["Be", 0.9747, 0.7107, 0.5443], ["Be", 0.8433, 0.9318, 0.4639], ["O", 0.3083, 0.1385, 0.9013], ["O", 0.7075, 0.1717, 0.6813], ["Ge", 0.7956, 0.1264, 0.343], ["Ge", 0.6165, 0.5063, 0.6279], ["Ge", 0.1801, 0.0727, 0.4031], ["O", 0.888, 0.4991, 0.8565], ["O", 0.9673, 0.3051, 0.8829], ["O", 0.6971, 0.8425, 0.6722], ["O", 0.3105, 0.077, 0.3371], ["Be", 0.7868, 0.3562, 0.1848], ["Be", 0.9019, 0.3572, 0.5517], ["Be", 0.7717, 0.2876, 0.007], ["O", 0.5377, 0.1916, 0.8443], ["Ge", 0.8535, 0.6031, 0.7537], ["Be", 0.001, 0.3547, 0.125], ["Be", 0.9519, 0.4237, 0.9586], ["O", 0.1877, 0.0367, 0.0929], ["Be", 0.396, 0.9834, 0.3036], ["Ge", 0.7721, 0.5088, 0.3925], ["Be", 0.0831, 0.6521, 0.2381], ["O", 0.625, 0.8222, 0.2583], ["O", 0.9052, 0.3569, 0.6822], ["O", 0.681, 0.2996, 0.1126], ["O", 0.9385, 0.6325, 0.6393], ["O", 0.831, 0.1567, 0.0066], ["Be", 0.9673, 0.1982, 0.9685], ["O", 0.4905, 0.5769, 0.5934], ["Ge", 0.4844, 0.7705, 0.2271], ["O", 0.3774, 0.8683, 0.2527], ["O", 0.9437, 0.1405, 0.7258], ["Be", 0.3493, 0.0279, 0.7962], ["Ge", 0.8072, 0.7872, 0.0989], ["O", 0.485, 0.6436, 0.3114], ["O", 0.9911, 0.627, 0.3276], ["O", 0.5367, 0.5487, 0.948], ["Be", 0.0559, 0.8434, 0.4473], ["Be", 0.8021, 0.923, 0.6972], ["Ge", 0.4186, 0.4785, 0.0057], ["Ge", 0.5355, 0.1534, 0.3979], ["O", 0.7458, 0.3218, 0.8714], ["Ge", 0.4431, 0.6394, 0.4581], ["O", 0.3316, 0.0982, 0.6776], ["O", 0.7177, 0.6764, 0.0589], ["O", 0.3439, 0.7479, 0.4981], ["O", 0.7476, 0.9205, 0.0458], ["O", 0.1375, 0.2467, 0.7391], ["O", 0.8947, 0.0256, 0.3855], ["O", 0.1094, 0.7545, 0.8937], ["O", 0.5877, 0.7648, 0.8621], ["O", 0.3656, 0.7501, 0.859], ["Ge", 0.6078, 0.8716, 0.5493], ["O", 0.1626, 0.5396, 0.2485], ["Ge", 0.2626, 0.4622, 0.5369], ["Be", 0.6838, 0.7439, 0.7698], ["Ge", 0.6457, 0.2682, 0.7751], ["O", 0.0969, 0.6827, 0.1103], ["O", 0.0349, 0.0838, 0.9157], ["O", 0.7023, 0.6, 0.7107], ["O", 0.1016, 0.7268, 0.5025], ["Be", 0.6401, 0.95, 0.3002], ["O", 0.2315, 0.569, 0.6379], ["O", 0.5756, 0.7448, 0.4779], ["O", 0.8875, 0.2348, 0.5026], ["O", 0.0203, 0.3696, 0.2626], ["O", 0.4601, 0.424, 0.1395], ["O", 0.7501, 0.4533, 0.2634], ["Ge", 0.1833, 0.0619, 0.9443], ["O", 0.2919, 0.5604, 0.0242], ["O", 0.1289, 0.9379, 0.4132], ["O", 0.4534, 0.9582, 0.8194], ["Ge", 0.2338, 0.2116, 0.6353], ["Be", 0.9572, 0.0421, 0.8124], ["O", 0.2016, 0.8133, 0.6837], ["O", 0.8311, 0.9953, 0.5901], ["Be", 0.9821, 0.2514, 0.3102], ["O", 0.7687, 0.6603, 0.3858], ["O", 0.2253, 0.9591, 0.847], ["O", 0.3108, 0.3359, 0.6019], ["O", 0.4678, 0.1915, 0.0773], ["Ge", 0.4257, 0.2243, 0.9369], ["Be", 0.6704, 0.7599, 0.3782], ["Be", 0.4653, 0.8358, 0.8434], ["O", 0.0804, 0.1501, 0.2995], ["Ge", 0.2317, 0.8042, 0.8298], ["Be", 0.0489, 0.7488, 0.0052], ["Be", 0.864, 0.3691, 0.8094], ["Be", 0.0067, 0.2643, 0.7505], ["O", 0.9241, 0.7904, 0.9986], ["O", 0.1568, 0.1612, 0.5171], ["O", 0.6835, 0.1543, 0.436], ["Ge", 0.2285, 0.7103, 0.5841], ["Be", 0.8848, 0.8232, 0.8753], ["O", 0.91, 0.4555, 0.4492], ["O", 0.8578, 0.2379, 0.2633], ["Ge", 0.1645, 0.5423, 0.0953], ["O", 0.692, 0.4572, 0.509], ["O", 0.3496, 0.5207, 0.4318], ["O", 0.5209, 0.2691, 0.3019], ["O", 0.8839, 0.9343, 0.803], ["O", 0.7223, 0.0509, 0.2276], ["Be", 0.8839, 0.7229, 0.3435], ["Ge", 0.5829, 0.6827, 0.9907], ["O", 0.9223, 0.8099, 0.4581], ["O", 0.0642, 0.4505, 0.0415], ["O", 0.58, 0.3868, 0.7085], ["Ge", 0.8113, 0.0403, 0.102], ["O", 0.5248, 0.0206, 0.3264], ["O", 0.3808, 0.3671, 0.9175], ["Ge", 0.8414, 0.1444, 0.6144], ["Ge", 0.0659, 0.098, 0.1596], ["Ge", 0.0439, 0.4812, 0.3595], ["O", 0.8702, 0.7896, 0.229], ["O", 0.9532, 0.0044, 0.1469], ["O", 0.8126, 0.7296, 0.8223], ["O", 0.8712, 0.3734, 0.0691], ["O", 0.4946, 0.9577, 0.5741], ["O", 0.4795, 0.7373, 0.0826]]}, "run_times": ["r²SCAN and HSE06 on the channel's crystal in our DFT code (4 atoms): 11 s on 16 vCPUs (Intel Xeon).", "melt, quench and vibrations of the glass with PET-MAD, 6 runs (125 atoms): 2,132 to 2,856 s each on 4 vCPUs (AMD EPYC).", "r²SCAN relaxation of the glass in our DFT code, 6 runs (125 atoms): 240 to 621 s each on 16 vCPUs (Intel Xeon).", "levels of the glass in our DFT code, once with HSE06 and twice with dielectric-dependent PBE0, 6 runs (125 atoms): 459 to 2,367 s each on 16 vCPUs (Intel Xeon).", "melt and quench of the insulator on the channel with PET-MAD, 10 runs (312 atoms): 1,367 to 1,935 s each on 16 vCPUs (AMD EPYC).", "r²SCAN relaxation of the stack in our DFT code, 10 runs (402 atoms): 409 to 1,261 s each on 16 vCPUs (Intel Xeon)."]}